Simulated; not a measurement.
{"material": "amorphous SiO₂/largely crystalline HfO₂ with an oxide layer of 75% Pa and 25% V", "family": "dipole layers between amorphous silica and largely crystalline hafnia", "design": {"dopant": "V", "codopant": "Pa", "share": 75}, "added_cations_1e14_per_cm2": {"Pa": 5.44, "V": 1.81}, "method": "Learned potentials made this structure. NEP89 quenched the two films, and PET-MAD relaxed them, and then, with every mass set to 25 u, melted the middle of the stack at 5000 K, held it at 3200 K for 4.5 ps, cooled it to 1400 K in 9 ps and then to 100 K, and relaxed it. r²SCAN at 500 eV (PAW, Γ point, dipole correction) then relaxed it for up to 12 steps, towards 0.12 eV/Å. Atoms tagged 0 stayed where the potentials put them, and those tagged 2 moved as one body. The undoped stacks' and crystalline oxides' values were calculated beforehand in the DFT code, with the same PAW files. A threshold shift is the vacuum step of a blank, which is the same stack with a layer of HfO₂, less this stack's.", "check_against_measurements": "This method missed its check: for six elements, differences between mean shifts were 0.32 V off, where 0.25 was allowed and predicting no change gives 0.44. That supports a large change's direction, and not its size. The other quantities are unchecked. No measured shift was compared for Pa. No measured shift was compared for V.", "limits": "There is no silicon channel, gate metal or fixed charge, and the layer was put at the interface by hand. The potentials have no explicit long-range electrostatics. PET-MAD's energies favour large dipoles more than r²SCAN's do, so it probably exaggerates differences between layers. The slab's free faces can set its gap. The melt's height is fixed by an assumed volume for each oxide, which the added thickness mostly repeats.", "note": "This is one small glass. Its step scatters from glass to glass by 0.6 to 1.2 V, depending on the layer, so only the mean of many is a prediction. A state's shares are as the DFT code divides it among the atoms, and another division would give other shares.", "zero_of_the_shifts": "The blank only adds HfO₂ to HfO₂, which should shift nothing, yet its vacuum step lies 0.26 ± 0.05 V from that of the stack with no layer, for an unknown cause. So the zero of these shifts is unsure by about that much, and those from the blank were mostly more negative than the measured ones.", "threshold_shift_of_all_cells_V": {"mean": -0.267, "standard_error": 0.06, "cells": 127, "mean_from_the_stack_with_no_layer": -0.001}, "r2SCAN": {"vacuum_step_hafnia_less_silica_eV": -2.227, "slab_gap_eV": 2.268, "highest_filled_state_shares": {"Si": 0.02, "O": 0.87, "Hf": 0.01, "Pa": 0.1, "V": 0.0}, "lowest_empty_state_shares": {"Si": 0.0, "O": 0.25, "Hf": 0.01, "Pa": 0.19, "V": 0.54}, "threshold_shift_V": 0.375, "largest_force_left_eV_per_angstrom": 0.086, "dopants": {"Pa": {"effective_coordination_number": 5.35, "oxygen_bond_angstrom": 2.164, "share_of_its_oxygens_on_Si": 0.27, "share_of_its_oxygens_on_Hf": 0.53}, "V": {"effective_coordination_number": 3.6, "oxygen_bond_angstrom": 1.693, "share_of_its_oxygens_on_Si": 0.25, "share_of_its_oxygens_on_Hf": 0.25}}, "Si_O_Si_bridges": 43, "oxygens_on_one_Si": 10, "O_O_bonds": 0}, "structure_from_the_learned_potentials": {"cell_angstrom": [10.5, 10.5, 30.0], "elements": "Si Si Si O O O O O Si O O O O O O O O O Si O Si O O O Si O O O O O Si O Si O O Si Si O Si Si Si O O O Si O O O Si O O Si O Si Si O O O O O O O O Si O O O Si Si O Si Si Hf O O Hf Hf O Hf O O O O O O Hf O Hf O Hf Hf O O Hf Hf O O O O Hf O O Hf O O O O Hf Hf Hf O Hf O O O O O Hf O O O O O Hf O Hf Hf O Hf O O O Hf O Hf O O O O O Hf O O O Pa O Pa O O O Pa O Pa O O Pa O O O O O O O O O V V O O O O Pa", "tags": "1010001100100101101101001010101101011000111101100110110100011001010110001221222122211212222212121222111211211122111121211121212211112222212111211111111111111111111111111111", "positions_angstrom": [[6.648, 10.272, 11.521], [5.356, 6.507, 6.048], [5.485, 1.655, 9.476], [4.18, 5.397, 5.888], [1.628, 4.806, 5.816], [1.114, 8.47, 7.983], [4.823, 2.417, 10.837], [6.526, 1.971, 17.084], [8.049, 5.33, 6.26], [6.78, 2.412, 8.713], [6.484, 6.256, 11.734], [6.089, 2.103, 6.196], [2.906, 4.525, 8.112], [4.894, 4.151, 13.094], [0.042, 10.028, 6.184], [8.173, 3.625, 11.91], [10.245, 4.589, 16.34], [6.75, 5.894, 5.455], [3.095, 5.58, 9.325], [7.34, 1.125, 12.117], [1.043, 8.726, 6.39], [5.451, 7.856, 9.994], [2.514, 9.02, 5.831], [9.442, 9.755, 8.516], [0.346, 1.781, 9.722], [4.476, 9.098, 7.735], [3.063, 9.769, 11.564], [7.927, 3.803, 6.769], [0.823, 9.792, 12.963], [8.487, 1.21, 6.966], [9.141, 4.868, 11.509], [1.312, 0.924, 10.702], [0.017, 8.71, 9.14], [0.143, 4.359, 11.959], [3.513, 2.834, 6.175], [1.463, 10.017, 11.5], [8.643, 2.065, 11.909], [0.571, 7.324, 5.73], [4.574, 1.642, 6.548], [4.758, 7.742, 8.569], [4.092, 3.01, 12.235], [9.385, 1.743, 10.468], [5.996, 0.235, 10.091], [3.657, 1.946, 13.463], [0.358, 5.767, 6.169], [0.974, 3.25, 9.741], [0.757, 8.977, 10.509], [5.62, 6.753, 7.631], [9.351, 6.058, 8.695], [1.819, 5.573, 10.302], [9.027, 5.01, 9.883], [4.083, 9.208, 6.154], [4.42, 5.384, 10.285], [4.0, 8.949, 12.594], [9.804, 0.37, 7.388], [9.623, 7.422, 9.46], [4.896, 7.964, 5.429], [0.142, 5.61, 7.79], [4.504, 1.344, 8.153], [1.78, 3.311, 15.038], [8.384, 6.527, 15.132], [0.369, 1.413, 8.092], [4.37, 0.25, 5.73], [5.099, 6.653, 11.072], [9.456, 5.36, 5.434], [4.084, 7.386, 12.111], [3.315, 7.041, 8.735], [1.402, 4.171, 10.992], [2.801, 2.059, 14.858], [8.207, 6.273, 7.581], [3.06, 4.377, 6.488], [7.349, 2.369, 7.177], [6.539, 2.3, 19.205], [9.921, 5.184, 24.514], [6.424, 7.991, 24.57], [8.202, 10.082, 20.423], [1.174, 9.142, 24.139], [9.923, 10.434, 24.516], [8.172, 3.892, 24.143], [1.14, 8.66, 18.994], [1.173, 7.672, 22.748], [1.171, 5.148, 22.556], [2.921, 5.184, 24.51], [8.183, 1.033, 19.052], [8.308, 8.778, 18.648], [2.923, 1.308, 23.04], [1.73, 0.854, 15.133], [8.175, 9.141, 24.143], [6.42, 2.742, 24.571], [6.422, 1.305, 23.045], [1.172, 3.892, 24.138], [8.17, 2.421, 22.757], [6.397, 6.271, 20.864], [2.923, 6.558, 23.04], [8.192, 4.856, 20.466], [4.681, 10.398, 22.558], [0.943, 7.054, 14.734], [2.924, 7.994, 24.566], [4.678, 5.148, 22.558], [4.673, 3.892, 24.141], [9.966, 1.015, 20.88], [10.1, 9.539, 15.844], [2.947, 7.572, 19.111], [8.173, 7.671, 22.754], [2.656, 3.577, 11.779], [6.872, 7.209, 17.105], [8.172, 5.145, 22.56], [4.69, 4.91, 20.435], [9.942, 7.511, 19.19], [1.14, 10.061, 20.47], [4.675, 7.672, 22.752], [9.92, 1.306, 23.043], [4.677, 8.68, 18.858], [4.701, 3.391, 18.88], [3.813, 1.93, 16.181], [2.956, 9.028, 20.662], [8.172, 10.396, 22.561], [8.428, 8.31, 16.348], [6.422, 5.182, 24.517], [8.192, 6.155, 18.983], [5.979, 4.605, 15.882], [5.599, 10.12, 16.172], [1.171, 10.397, 22.556], [9.893, 2.22, 19.122], [9.926, 7.994, 24.566], [6.364, 7.457, 19.044], [4.676, 9.142, 24.141], [1.17, 2.421, 22.749], [1.164, 4.882, 20.434], [9.919, 7.131, 17.159], [8.153, 3.563, 18.686], [3.052, 1.058, 20.811], [6.424, 6.556, 23.044], [4.673, 2.423, 22.751], [9.922, 6.557, 23.042], [6.423, 10.432, 24.519], [2.924, 10.435, 24.509], [6.466, 3.747, 20.647], [2.921, 2.744, 24.564], [10.008, 1.925, 17.084], [4.73, 10.044, 20.426], [6.494, 8.969, 20.562], [9.923, 2.744, 24.568], [9.979, 6.257, 20.878], [1.399, 9.151, 14.968], [6.331, 1.03, 20.856], [7.53, 7.571, 13.096], [2.9, 3.765, 20.642], [5.641, 6.664, 14.248], [3.452, 5.427, 15.328], [1.396, 5.925, 16.388], [9.87, 8.971, 20.723], [8.024, 5.028, 16.537], [4.655, 6.179, 18.898], [4.807, 0.806, 18.678], [2.876, 2.29, 18.99], [1.246, 6.115, 18.834], [9.921, 3.721, 20.575], [7.762, 8.962, 14.57], [1.169, 3.508, 18.748], [2.476, 7.594, 16.992], [1.178, 0.946, 18.96], [3.327, 8.976, 14.066], [2.907, 6.304, 20.858], [5.488, 9.641, 12.537], [5.196, 0.981, 16.87], [4.955, 5.201, 14.614], [7.728, 9.085, 11.508], [9.648, 1.868, 13.188], [8.296, 3.427, 15.223], [8.987, 6.228, 12.339], [10.154, 2.401, 15.168]]}, "structure_after_r2SCAN": {"cell_angstrom": [10.5, 10.5, 30.0], "elements": "Si Si Si O O O O O Si O O O O O O O O O Si O Si O O O Si O O O O O Si O Si O O Si Si O Si Si Si O O O Si O O O Si O O Si O Si Si O O O O O O O O Si O O O Si Si O Si Si Hf O O Hf Hf O Hf O O O O O O Hf O Hf O Hf Hf O O Hf Hf O O O O Hf O O Hf O O O O Hf Hf Hf O Hf O O O O O Hf O O O O O Hf O Hf Hf O Hf O O O Hf O Hf O O O O O Hf O O O Pa O Pa O O O Pa O Pa O O Pa O O O O O O O O O V V O O O O Pa", "tags": "1010001100100101101101001010101101011000111101100110110100011001010110001221222122211212222212121222111211211122111121211121212211112222212111211111111111111111111111111111", "positions_angstrom": [[6.822, 10.218, 11.303], [5.356, 6.507, 6.048], [5.53, 1.612, 9.409], [4.18, 5.397, 5.888], [1.628, 4.806, 5.816], [1.114, 8.47, 7.983], [4.941, 2.404, 10.736], [7.039, 1.852, 16.569], [8.049, 5.33, 6.26], [6.78, 2.412, 8.713], [6.718, 6.248, 11.52], [6.089, 2.103, 6.196], [2.906, 4.525, 8.112], [5.161, 4.227, 12.87], [0.042, 10.028, 6.184], [8.309, 3.542, 11.868], [10.688, 4.576, 15.885], [6.75, 5.894, 5.455], [3.151, 5.568, 9.314], [7.406, 1.089, 11.956], [1.043, 8.726, 6.39], [5.49, 7.857, 9.969], [2.514, 9.02, 5.831], [9.442, 9.755, 8.516], [0.473, 1.742, 9.69], [4.476, 9.098, 7.735], [3.273, 9.608, 11.331], [7.927, 3.803, 6.769], [1.185, 9.745, 12.893], [8.487, 1.21, 6.966], [9.297, 4.751, 11.429], [1.473, 0.86, 10.624], [0.017, 8.71, 9.14], [0.276, 4.186, 11.977], [3.513, 2.834, 6.175], [1.678, 9.938, 11.373], [8.745, 1.972, 11.796], [0.571, 7.324, 5.73], [4.574, 1.642, 6.548], [4.758, 7.742, 8.569], [4.33, 3.032, 12.116], [9.492, 1.697, 10.369], [6.064, 0.174, 9.946], [4.11, 1.93, 13.34], [0.358, 5.767, 6.169], [1.138, 3.194, 9.748], [0.79, 8.935, 10.505], [5.62, 6.753, 7.631], [9.351, 6.058, 8.695], [1.935, 5.524, 10.373], [9.143, 4.911, 9.822], [4.083, 9.208, 6.154], [4.532, 5.344, 10.194], [4.243, 8.862, 12.396], [9.804, 0.37, 7.388], [9.623, 7.416, 9.465], [4.896, 7.964, 5.429], [0.142, 5.61, 7.79], [4.504, 1.344, 8.153], [2.305, 3.441, 14.827], [8.863, 6.596, 14.723], [0.369, 1.413, 8.092], [4.37, 0.25, 5.73], [5.262, 6.575, 10.983], [9.456, 5.36, 5.434], [4.27, 7.256, 12.093], [3.315, 7.041, 8.735], [1.564, 4.091, 11.007], [3.185, 2.091, 14.667], [8.207, 6.273, 7.581], [3.06, 4.377, 6.488], [7.349, 2.369, 7.177], [7.092, 2.225, 18.696], [10.487, 5.077, 23.999], [6.991, 7.884, 24.054], [8.742, 10.018, 19.919], [1.741, 9.035, 23.623], [10.489, 10.327, 24.0], [8.738, 3.785, 23.628], [1.671, 8.602, 18.519], [1.739, 7.565, 22.232], [1.738, 5.041, 22.041], [3.488, 5.078, 23.994], [8.738, 0.972, 18.55], [8.806, 8.716, 18.177], [3.489, 1.202, 22.524], [2.001, 0.988, 14.783], [8.741, 9.034, 23.627], [6.986, 2.635, 24.055], [6.988, 1.198, 22.53], [1.739, 3.785, 23.622], [8.737, 2.314, 22.241], [6.948, 6.169, 20.368], [3.49, 6.451, 22.524], [8.745, 4.751, 19.963], [5.248, 10.291, 22.042], [1.449, 7.098, 14.433], [3.49, 7.888, 24.05], [5.244, 5.042, 22.043], [5.24, 3.785, 23.625], [10.53, 0.928, 20.356], [10.553, 9.538, 15.685], [3.496, 7.515, 18.63], [8.74, 7.564, 22.238], [2.811, 3.508, 11.821], [7.384, 7.099, 16.682], [8.738, 5.038, 22.044], [5.244, 4.81, 19.931], [10.483, 7.444, 18.723], [1.684, 10.002, 19.959], [5.242, 7.566, 22.236], [10.487, 1.199, 22.527], [5.227, 8.616, 18.365], [5.266, 3.326, 18.402], [4.15, 1.818, 16.002], [3.502, 8.934, 20.165], [8.738, 10.289, 22.045], [8.916, 8.33, 15.947], [6.988, 5.075, 24.001], [8.734, 6.092, 18.52], [6.466, 4.535, 15.538], [6.055, 10.002, 15.723], [1.738, 10.29, 22.04], [10.452, 2.143, 18.574], [10.492, 7.887, 24.05], [6.897, 7.386, 18.618], [5.243, 9.035, 23.625], [1.737, 2.314, 22.233], [1.72, 4.799, 19.921], [10.389, 7.04, 16.716], [8.676, 3.511, 18.183], [3.597, 0.954, 20.29], [6.99, 6.449, 22.528], [5.24, 2.316, 22.235], [10.488, 6.45, 22.526], [6.99, 10.325, 24.003], [3.49, 10.328, 23.993], [7.023, 3.648, 20.162], [3.487, 2.637, 24.048], [10.425, 1.907, 16.577], [5.278, 9.96, 19.936], [7.038, 8.885, 20.101], [10.49, 2.637, 24.052], [10.552, 6.164, 20.373], [1.85, 9.194, 14.84], [6.897, 0.939, 20.344], [7.845, 7.584, 12.805], [3.449, 3.664, 20.124], [6.091, 6.708, 14.044], [3.966, 5.43, 15.192], [1.895, 5.858, 15.966], [10.403, 8.897, 20.228], [8.519, 5.118, 16.155], [5.196, 6.114, 18.428], [5.356, 0.73, 18.206], [3.437, 2.22, 18.495], [1.782, 6.054, 18.327], [10.482, 3.636, 20.041], [8.224, 9.022, 14.218], [1.747, 3.447, 18.225], [2.937, 7.604, 16.55], [1.735, 0.882, 18.427], [3.708, 9.093, 13.904], [3.446, 6.198, 20.348], [5.749, 9.485, 12.327], [5.698, 0.882, 16.408], [5.416, 5.222, 14.381], [7.973, 9.101, 11.251], [9.794, 1.638, 12.995], [8.745, 3.506, 14.846], [9.242, 6.166, 12.156], [10.604, 2.563, 14.705]]}, "run_times": ["melt and quench of 2 cells with the learned potential PET-MAD, 64 runs (172 atoms): 1,989 to 6,439 s each on 4 vCPUs (AMD EPYC, Intel Xeon).", "r²SCAN relaxation, 128 runs (172 atoms): 423 to 2,079 s each on 16 vCPUs (AMD EPYC, Intel Xeon).", "HSE06 single point, 4 runs (172 atoms): 623 to 1,666 s each on 16 vCPUs (AMD EPYC, Intel Xeon)."]}